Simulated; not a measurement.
{"formula": "Nb3Ge", "space_group": "Pm-3n", "property": "relaxed structure and ground state", "method": {"name": "rev-vdW-DF2", "program": "VASP 6.6.1", "in_general": "The crystal is relaxed with density functional theory in VASP, a plane-wave PAW code, using rev-vdW-DF2, a nonlocal van der Waals functional, with spin. DFT starts from a learned potential's guess (PET-MAD or PET-OMat) where that lies near the starting structure, and from the starting structure too where the guess goes far. A few collinear magnetic orders are tried wherever a moment survives, and the relaxation keeps the starting symmetry unless such an order lowers it. All this is at 0 K, for perfectly ordered crystals, without zero-point energy, spin–orbit coupling or a Hubbard U. VASP gives the energies, forces and stresses, and our own optimiser moves the atoms and the cell, with the stress corrected for the finite cutoff."}, "values": {"volume_Å3_per_atom": 16.92, "density_g_per_cm3": 8.62, "formation_energy_eV_per_atom": -0.285, "band_gap_eV": 0.0, "magnetic_order": "none"}, "structure": {"cell": {"a": 5.134}, "sites": [["Nb", "6c", 0.25, 0, 0.5], ["Ge", "2a", 0, 0, 0]], "relaxed_in": "rev-vdW-DF2", "starting_structure": "a calculated one from the Materials Project", "before_relaxation": {"space_group": "Pm-3n", "cell": {"a": 5.172}, "sites": [["Nb", "6c", 0.25, 0, 0.5], ["Ge", "2a", 0, 0, 0]]}}, "notes_on_the_results": {"notes": ["Relaxed Nb₃Ge: space group Pm-3n, 8 atoms in the primitive cell, 16.92 Å³ per atom, 8.62 g/cm³", "Neighbours: Nb has 10 Nb (2 at 2.57 and 8 at 3.14 Å) and 4 Ge at 2.87 Å. Ge has 12 Nb at 2.87 Å [icosahedron].", "Formation energy: −0.285 eV per atom, from bcc Nb (space group Im-3m) and Ge (space group Fd-3m).", "Magnetism: no moments. No lower state came from starting with parallel or opposed spins.", "Band gap (rev-vdW-DF2): none, so it is a metal. The density of states at the Fermi level, averaged over about 0.1 eV, is 1.75 per eV per atom."]}, "run_times": {"this_calculation": ["VASP, rev-vdW-DF2 single point, 6 runs (8 atoms): from 42 s (32 k-points, spin-polarised, light settings) to 7.0 min (256 k-points, spin-polarised, light settings) on 16 vCPUs, summing to 15 min.", "VASP, rev-vdW-DF2 single point, 3 runs (16 atoms, 128 k-points, spin-polarised, light settings): 2.2 to 4.0 min each on 32 vCPUs (AMD EPYC), summing to 8.9 min.", "The learned potential PET-OMat, finite-difference Hessian to precondition DFT's relaxation (8 atoms): 8 s on 4 vCPUs (AMD EPYC).", "VASP, rev-vdW-DF2 relaxation (8 atoms, 128 k-points, 3 steps): 1.8 min on 16 vCPUs (Intel Xeon).", "VASP, rev-vdW-DF2 single point with band energies (8 atoms, 500 k-points, bands at 44 k-points): 1.9 min on 16 vCPUs (Intel Xeon).", "Together these used 9.6 vCPU-hours."]}}